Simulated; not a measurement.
{"formula": "Rb2S5", "space_group": "P2_12_12_1", "property": "lattice thermal conductivity", "of": {"temperature_K": 600}, "method": {"name": "the phonons' Boltzmann equation with three-phonon, four-phonon and isotope scattering, and wave-like tunnelling between branches, on forces from r²SCAN+rVV10", "program": "The DFT code, phono3py 4.13 and FourPhonon 1.3, with our own scripts for the force constants", "known_error": "In our tests near 300 K, some in PBEsol, crystals that were too anharmonic for this method or had imaginary modes came out at 0.3 to 4 times the measured value."}, "notes": ["An element's sites are numbered in the order in which the structure lists them.", "Wavevectors q are in the reciprocal axes of the conventional cell.", "The remaining notes are on the crystal's structure and ground state.", "The gap in r²SCAN+rVV10 is typically 20 to 30% too narrow, by our tests."], "caution": "Some of these results are doubtful; see the notes after them.", "structure": {"cell": {"a": 6.551, "b": 6.833, "c": 17.374}, "sites": [["Rb", "4a", 0.0783, 0.2532, 0.1607], ["Rb", "4a", 0.1108, 0.4192, 0.5152], ["S", "4a", 0.05, 0.7567, 0.1574], ["S", "4a", 0.0585, 0.6121, 0.8042], ["S", "4a", 0.0711, 0.3705, 0.8771], ["S", "4a", 0.088, 0.9212, 0.5233], ["S", "4a", 0.25, 0.8285, 0.8486]], "relaxed_in": "r²SCAN+rVV10", "starting_structure": "a measured one from the Crystallography Open Database"}, "values": {"conductivity_W_per_m_K": null}, "ground_state": {"method": "r²SCAN+rVV10", "program": "dft", "energy_above_hull_meV_per_atom": 0, "magnetic_order": "none"}, "notes_on_the_results": {"notes": ["The conductivity isn't settled, since in displacements as large as thermal motion's at 600 K the cubic forces are 34.2% of the harmonic ones, and we trust force constants of the lattice at rest only up to 30%. The fitted force constants give no imaginary phonon.", "Its phonons' widths are on average 19.9% of their frequencies, counting none as over 100%, where we trust this perturbation theory only up to 8%. Without four-phonon scattering, whose calculated rates are unsure once they are so high, the mean width would be 7.4%. The solution itself came to 0.39 W/(m K), as a mean over directions. That and the figures below may be far off, and count as no values. In our tests, crystals that were too anharmonic mostly came out at 0.4 to 0.9 times their measured conductivities, but CuI at 4 times. The force constants were fitted to the forces in 70 randomly displaced supercells, with Born charges found by perturbation theory with r²SCAN.", "By direction, the solution came to 0.39 W/(m K) along a, 0.45 along b and 0.33 along c.", "The heat capacity is 1.46 MJ/(m³ K). In displacements as large as classical thermal motion's, the cubic forces are 34% of the harmonic ones. The strongest bonds set that figure, which says little of a loosely held atom. Over all the modes, most of which carry little heat, the phonons' widths are on average 19.9% of their frequencies, and would be 7.4% without four-phonon scattering. Four-phonon collisions make 27% of the scattering of those that carry the heat.", "Half of the heat is carried by phonons below 26 cm⁻¹, and nine tenths below 60, in a spectrum that reaches 503 and whose widest gap runs from 272 to 375. Half is carried by free paths of over 5.4 nm, in modes that hold 0.45% of the heat capacity. Half is carried by phonons that are faster than 1.5 km/s, and half by those that live longer than 2.4 ps. These medians follow whichever modes still carry the heat, so more scattering can raise them.", "By frequency, in steps of 10 cm⁻¹ from zero, the shares of the heat are 8, 27, 32, 16, 4, 4, 4 and 2%, with 4% above 80. By branch, counted from the lowest at each wavevector, the first 6 carry 24, 23, 16, 5, 12 and 2%, and the other 78 together 16%.", "These are the 8 modes with the largest shares of the heat on this mesh of 189 wavevectors, each with its number of equivalent wavevectors, its frequency, speed and lifetime, and their joint share: branch 5 at q = (1/9, 1/7, 1/3), ×8, 33 cm⁻¹, 2.7 km/s, 2.5 ps, 4.8%; branch 3 at q = (1/9, 0, 0), ×2, 18 cm⁻¹, 3.0 km/s, 5.7 ps, 3.7%; branch 3 at q = (0, 1/7, 0), ×2, 24 cm⁻¹, 3.3 km/s, 3.5 ps, 3.6%; branch 1 at q = (0, 0, 1/3), ×2, 10 cm⁻¹, 1.5 km/s, 16 ps, 3.4%; branch 3 at q = (1/9, 1/7, 0), ×4, 29 cm⁻¹, 3.0 km/s, 2.5 ps, 3.4%; branch 5 at q = (0, 1/7, 1/3), ×4, 29 cm⁻¹, 3.0 km/s, 2.4 ps, 3.3%; branch 2 at q = (0, 1/7, 0), ×2, 12 cm⁻¹, 1.7 km/s, 11 ps, 2.9%; branch 1 at q = (0, 1/7, 0), ×2, 10 cm⁻¹, 1.5 km/s, 12 ps, 2.8%. The modes nearest Γ also stand for the longer waves that the mesh misses, so their shares, and those of the lowest frequencies, depend on the mesh. The four-phonon rates are sampled at random, so the lifetime and share of a mode that is scattered mostly that way can be far off.", "It would be 15% higher without four-phonon scattering, the same with one isotope of each element, and the same by relaxation times. Tunnelling between modes gives 69% of it, or 0.27 W/(m K), which is left out of the shares of the heat above. Our own correction for the longest sound waves, which phono3py's mesh samples poorly, gives 6% of the conductivity. In grains of 100 nm, whose walls scatter every phonon, it is 0.38 W/(m K), or 97% as much. That includes 0.27 W/(m K) of tunnelling, which was calculated again with the walls' scattering added to the modes' widths. Of the heat in those grains, tunnelling aside, half is carried below 26 cm⁻¹ and nine tenths below 62, and the lowest three branches carry 62%. With tunnelling, the conductivity within such a grain is 0.38 W/(m K) along a, 0.44 along b and 0.33 along c. Tunnelling isn't calculated again for the mean values without four-phonon scattering and with one isotope of each element, but is held at 0.27 W/(m K).", "By the fitted force constants, the lowest optical mode at Γ is 24 cm⁻¹, moving the atoms mostly along b, with 65% of its kinetic energy on Rb (42% on Rb2 and 23% on Rb1) and 35% on S (14% on S4); and the lowest mode of the waves that double the cell, at q = (0, 0, 1/2), is 14 cm⁻¹, moving the atoms mostly along b, with 55% of its kinetic energy on Rb (29% on Rb2 and 26% on Rb1) and 45% on S (11% on S4). Under 40 cm⁻¹ the fit can be off by tens of cm⁻¹, and can hide a weak instability. A mode can be low because its atoms are heavy, so these shares needn't show which atom is held most loosely.", "At 600 K its phonons are strongly damped. Heat then also shifts their frequencies, which is left out, and can change the value by a third or more.", "A separate calculation of its harmonic spectrum, by frozen waves, found no imaginary mode at its own wavevectors.", "The remaining notes are on the crystal's structure and ground state.", "Learned potentials relaxed some other structures of this formula and put them higher, and DFT didn't calculate them, so one may still be lower."]}, "run_times": {"this_property": ["Drawing of randomly displaced supercells: 3 s on 4 vCPUs (Intel Xeon).", "r²SCAN+rVV10 single point, 74 runs: from 9 s (84 atoms, 4 k-points) to 81 s (140 atoms, 4 k-points) on 16 vCPUs, summing to 28 min.", "r²SCAN DFPT permittivity and Born charges with their ground state (28 atoms, 18 k-points, further k-points of its own for the field's response): 46 s on 16 vCPUs (AMD EPYC).", "phono3py and FourPhonon, phonon Boltzmann transport with three-phonon scattering and randomly sampled four-phonon processes, after a fit of force constants to given forces (28 atoms, 189 three-phonon q-points): 9.4 min on 16 vCPUs (AMD EPYC).", "Together these used 10 vCPU-hours."]}}